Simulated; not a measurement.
{"formula": "SrRhGeN", "space_group": "P4/nmm", "property": "surface energy and work function", "of": {"face": "(0 0 1)", "termination": "SrN, with Ge at 1.79 Å beneath it as cut"}, "method": {"name": "r²SCAN on a slab", "program": "dft", "known_error": "In our r²SCAN tests, work functions were 0.2 eV too low on average and up to 0.7 (37 faces of 16 crystals), and five elements' mean surface energies within 21% of measurement; compounds' are untested."}, "notes": ["The surface stress is rough: in our test on one face of a metal, it went from 0.8 to 1.9 N/m with the mesh and the thickness.", "The cut breaks 12.4 Sr–N (2.51 Å) bonds per nm², for the two new faces together.", "The slab is bare and stoichiometric. A learned potential (PET-OMat) chose its cut and starting positions, from which r²SCAN relaxed it. A reconstruction may have been missed, and no other thickness was tried."], "structure": {"origin_choice": 2, "cell": {"a": 4.023, "c": 8.781}, "sites": [["Sr", "2c", 0.25, 0.25, 0.3561], ["Rh", "2a", 0.75, 0.25, 0], ["Ge", "2c", 0.25, 0.25, 0.8472], ["N", "2c", 0.25, 0.25, 0.6418]], "relaxed_in": "r²SCAN", "starting_structure": "a calculated one from the Alexandria database", "slab": {"atoms": 16, "thickness_A": 17.6, "surface_cell": {"a": 4.02, "b": 4.02, "gamma": 90.0}}}, "values": {"surface_energy_J_per_m2": 0.8, "work_function_eV": 2.21, "tensile_surface_stress_averaged_over_directions_N_per_m": 1.7, "outer_atoms_move_out_from_slab_middle_A": {"Sr": -0.03, "N": 0.0}}, "ground_state": {"method": "r²SCAN", "program": "dft", "energy_above_hull_meV_per_atom": 0, "magnetic_order": "none"}, "run_times": {"this_property": ["The learned potential PET-OMat, first guess at the structure, which DFT may not use (8 atoms): 6 s on 4 vCPUs (AMD EPYC).", "The learned potential PET-OMat, screening and relaxations of candidate slabs, 3 runs (at most 112 atoms): from 35 s (1 face) to 4.6 min (13 faces) on 16 vCPUs (AMD EPYC), summing to 6.1 min.", "r²SCAN relaxation in a fixed cell, 3 runs (cell with vacuum): from 11 s (16 atoms, 81 k-points, 4 steps) to 58 s (24 atoms, 45 k-points, 5 steps) on 16 vCPUs (Intel Xeon), summing to 1.9 min.", "r²SCAN single point, 3 runs (cell with vacuum): from 15 s (16 atoms, 196 k-points) to 64 s (24 atoms, 98 k-points) on 16 vCPUs (Intel Xeon), summing to 2.3 min.", "r²SCAN single point, 3 runs (8 atoms): from 39 s (1,568 k-points) to 96 s (1,512 k-points) on 4 vCPUs (Intel Xeon), summing to 3.1 min.", "Together these used 3.0 vCPU-hours.", "These runs were for 3 cuts of its faces together."]}}